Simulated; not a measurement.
{"formula": "Si", "space_group": "P6_3/mmc", "property": "spin–orbit splittings at the band edges", "method": {"name": "r²SCAN with spin–orbit coupling", "program": "dft", "known_error": "In our tests on 11 semiconductors with no atom heavier than tellurium, r²SCAN's split-off energies were typically 5% under the measured ones (in Carrier and Wei, arXiv:cond-mat/0403409), while its gaps are usually too narrow, and its spin splittings have had only one test against measurement (Sakano et al., arXiv:1205.3005)."}, "notes": ["The bands, and so the gap, were made self-consistent with spin–orbit coupling, with no atom moved.", "The crystal has an inversion, which with time reversal keeps every level twofold, so no band's spins are split.", "The remaining notes are on the crystal's structure and ground state.", "A crystal with this formula and space group has been made, but this one began from another, predicted structure, and needn't have the same arrangement of atoms.", "The gap in r²SCAN is typically 20 to 30% too narrow, by our tests."], "caution": "The crystal's structure or ground state is in some doubt; see the notes after the results.", "structure": {"cell": {"a": 10.374, "c": 16.983}, "sites": [["Si", "4e", 0, 0, 0.1817], ["Si", "4f", "1/3", "2/3", 0.1804], ["Si", "6h", 0.5348, 0.0696, 0.25], ["Si", "6h", 0.7977, 0.5954, 0.25], ["Si", "12k", 0.1235, 0.247, 0.6386], ["Si", "12k", 0.4579, 0.9158, 0.1353], ["Si", "24l", 0.0499, 0.3306, 0.0645]], "relaxed_in": "r²SCAN", "starting_structure": "a calculated one from the Alexandria database"}, "values": {"r²SCAN_gap_without_the_coupling_eV": 1.5, "r²SCAN_gap_with_the_coupling_eV": 1.49, "valence_top_at": "Γ", "conduction_bottom_at": "Γ", "valence_spin_splitting_meV": 0, "valence_spin_splitting_coefficient_α_eV_Å": 0, "conduction_spin_splitting_meV": 0, "conduction_spin_splitting_coefficient_α_eV_Å": 0}, "measured": ["Measured on Si (cubic, Fd-3m): band gap 1.11 eV.", "Measured on Si (diamond, Fd-3m): band gap 1.11 eV (298 K).", "Measured on Si (phase not stated): band gap 1.12 eV (indirect, intrinsic)."], "ground_state": {"method": "r²SCAN", "program": "dft", "energy_above_hull_meV_per_atom": 85, "magnetic_order": "none"}, "notes_on_the_results": {"notes": ["Without the coupling, neither edge is a threefold level that lies clear of the other bands, so no split-off energy is given.", "The remaining notes are on the crystal's structure and ground state.", "Another structure of this formula, a measured one (COD 4104917) in space group Fd-3m, lies 85 meV per atom below the crystal."]}, "run_times": {"this_property": ["r²SCAN+SOC single point with band energies (68 atoms, 18 k-points, with a search for the band edges over many further k-points): 46 s on 16 vCPUs (AMD EPYC)."]}}